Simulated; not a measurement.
{"formula": "LiLaSi", "space_group": "P-62m", "property": "relaxed structure and formation energy", "method": {"name": "r²SCAN", "program": "dft", "known_error": "On alloys and other crystals with few anions or none in our tests, it missed measured formation enthalpies by 0.05 eV per atom and volumes by 1.5% on average. Its competing phases and elements may have used any of our builds. Put on one zero, their energies agreed within 0.13 meV per atom in nine of ten, but about one magnetic run in fifty ended in another state."}, "notes": ["A learned potential took the relaxation's first steps, and DFT finished it. No distortion of lower symmetry was looked for, except any that an order of spins or orbitals brings, so the crystal may be unstable against one.", "The hull is built from a list of measured and predicted phases of these elements, in the same method. Most of those were relaxed by a learned potential and then loosely by DFT, which in a few left the potential's cell as it was.", "A label such as Si1 counts that element's sites, in the structure's order.", "The formation energy is relative to bcc Li, double hcp La and diamond Si.", "Our list of phases has no other structure of this formula, so none was compared."], "caution": "Some of these results are doubtful; see the notes after them.", "values": {"formation_energy_eV_per_atom": -0.617, "energy_above_hull_meV_per_atom": 0, "cohesive_energy_eV_per_atom": 4.01, "band_gap_eV": 0.0, "states_at_fermi_level_per_eV_per_atom": 0.03, "unenhanced_sommerfeld_coefficient_mJ_per_K2_per_mol_of_atoms": 0.06, "density_g_per_cm3": 4.08, "volume_Å3_per_atom": 23.61, "magnetic_order": "none", "dimensions_of_bonding": 3, "is_polar": false, "nearest_neighbours_Å": {"Li–Si": 2.8, "La–Si": 3.11}, "neighbours": {"Li": "4 Si (2 at 2.80 and 2 at 2.94 Å), 2 Li at 2.97 Å and 6 La (2 at 3.43 and 4 at 3.49 Å)", "La": "5 Si (1 at 3.11 and 4 at 3.15 Å), 6 Li (2 at 3.43 and 4 at 3.49 Å) and 4 La at 3.87 Å", "Si1": "6 Li at 2.80 Å and 3 La at 3.11 Å", "Si2": "3 Li at 2.94 Å and 6 La at 3.15 Å"}, "lowest_mixture_of_other_formulas": [{"formula": "Li4La3Si4", "space_group": "Immm", "share_of_atoms": 0.524, "formation_energy_eV_per_atom": -0.604, "structure_is_by_analogy": true}, {"formula": "La4Si3", "space_group": "I-43d", "share_of_atoms": 0.333, "formation_energy_eV_per_atom": -0.762, "structure_is_by_analogy": true}, {"formula": "Li", "share_of_atoms": 0.143}], "energy_above_that_mixture_meV_per_atom": -46}, "structure": {"cell": {"a": 7.442, "c": 4.431}, "sites": [["Li", "3f", 0.2306, 0, 0], ["La", "3g", 0.5827, 0, 0.5], ["Si", "1b", 0, 0, 0.5], ["Si", "2c", "1/3", "2/3", 0]], "relaxed_in": "r²SCAN", "before_relaxation": {"source": "a calculated one from the Open Quantum Materials Database", "space_group": "P-62m", "cell": {"a": 7.367, "c": 4.406}, "sites": [["Li", "3f", 0.2315, 0, 0], ["La", "3g", 0.5813, 0, 0.5], ["Si", "1b", 0, 0, 0.5], ["Si", "2c", "1/3", "2/3", 0]]}}, "notes_on_the_results": {"notes": ["The states at the Fermi level are averaged over about 0.1 eV. Its bands overlap so little that this average may be what gives it most of them, so they and the Sommerfeld coefficient are only rough.", "The relaxed crystal is itself among the listed phases, one built by analogy with a form of LiYSi.", "No lower state came from starting with parallel spins.", "Any gap is under 0.05 eV, as the valence and conduction bands touch or nearly do.", "Its bands, in r²SCAN, touch or overlap only slightly, and that functional can close a real gap."]}, "run_times": {"relaxation_and_ground_state": ["The learned potential PET-MAD, first guess at the structure, which DFT may not use (9 atoms): 14 s on 4 vCPUs (Intel Xeon).", "r²SCAN single point, 6 runs (9 atoms): from 10 s (200 k-points, light settings) to 18 s (539 k-points) on 4 vCPUs (Intel Xeon), summing to 97 s.", "r²SCAN relaxation (9 atoms, 112 k-points, 5 steps): 14 s on 4 vCPUs (Intel Xeon).", "r²SCAN single point with band energies, 2 runs (9 atoms, 243 k-points): 12 s (bands at 117 k-points) and 16 s (bands at 308 k-points) on 16 vCPUs (Intel Xeon).", "r²SCAN single point with band energies, 2 runs (9 atoms, 243 k-points): 15 s (bands at 18 k-points) and 17 s (bands at 28 k-points) on 4 vCPUs (Intel Xeon).", "Together these used 18 vCPU-minutes."]}}